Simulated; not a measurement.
{"formula": "KEuBeF6", "space_group": "P2_1/m", "property": "refractive index and optical absorption", "method": {"name": "r²SCAN by independent particles, moved to HSE06's gap, without excitons, local fields, phonons or spin–orbit coupling", "program": "dft", "known_error": "We have no test on magnets, and in our tests on 54 other crystals with direct gaps over 1.2 eV, it missed the refractive index measured below the gap by 3% on average."}, "notes": ["Spin–orbit coupling, which is left out, splits a partly filled f shell, and may change the gap and this spectrum markedly.", "The onsets share the error of HSE06's gap. We have no test on trivalent europium, whose empty 4f level may set the gap, and in our tests on three chalcogenides of divalent europium, whose gaps start from 4f levels, HSE06 was 1 to 1.5 eV narrower than the measured gap.", "Coordinates of k are in the reciprocal axes of the conventional cell.", "The remaining notes are on the crystal's structure and ground state.", "r²SCAN puts Eu's filled 4f levels too high, which narrows the gap of a compound of divalent Eu or closes it, and its volume can be 5% too small. It also binds trivalent Eu too weakly, by about 0.6 eV for each Eu atom beyond its usual error, in our test against measurement.", "Beside the open 4f shell of trivalent Ce, Eu or Yb, the gap in r²SCAN usually opens at the 4f levels, and was 4 to 8 times too narrow in our tests on five oxides.", "r²SCAN can choose the wrong magnetic order, or give one to a crystal that really has none."], "caution": "Some of these results are doubtful; see the notes after them.", "structure": {"cell": {"a": 6.339, "b": 5.936, "c": 7.049, "beta": 112.49}, "sites": [["K", "2e", 0.0689, 0.25, 0.2083], ["Eu", "2e", 0.3855, 0.25, 0.8187], ["Be", "2e", 0.7652, 0.25, 0.533], ["F", "2e", 0.5434, 0.25, 0.5716], ["F", "2e", 0.977, 0.25, 0.7387], ["F", "4f", 0.225, 0.541, 0.5952], ["F", "4f", 0.3149, 0.5024, 0.038]], "relaxed_in": "r²SCAN", "starting_structure": "a guess, made by putting other elements into another crystal's structure, and relaxing or resizing it with learned potentials"}, "values": {"refractive_index_at_long_wavelengths": 1.42, "electronic_permittivity": 2.01, "refractive_index_at_589_nm": 1.42, "refractive_index_at_589_nm_by_polarisation": {"at 56° from a": 1.41, "at 33° from c": 1.42, "along b": 1.43}, "birefringence_at_long_wavelengths": 0.015, "birefringence_at_589_nm": 0.015, "abbe_number": 130, "onset_of_direct_absorption_at_1_per_μm_eV": 6.21, "onset_above_band_gap_eV": 0.8, "onset_of_direct_absorption_at_10_per_μm_eV": 6.91, "direct_absorption_at_589_nm_per_μm": 0, "efficiency_of_an_ideal_solar_cell_0.5_μm_thick_by_direct_absorption_percent": 0.0}, "ground_state": {"method": "r²SCAN", "program": "dft", "energy_above_hull_meV_per_atom": 0, "magnetic_order": "antiferromagnetic", "kind_of_order_is_decided_in_this_method": false}, "notes_on_the_results": {"notes": ["Every transition is moved up by 4.39 eV, which makes the least direct gap 5.41 eV, as in HSE06. That is also its band gap.", "The transition across r²SCAN's least direct gap, at the zone-boundary point k = (0.5, 0.5, 0), is forbidden or nearly so: its Kane energy 2|p|²/m is under 0.01 eV. No transition at that point up to 3.0 eV higher has a mean Kane energy of 1 eV.", "Direct absorption that is under 1 per μm, but can still matter in a thick piece, begins at the least direct gap of 5.41 eV.", "Some polarisation reaches 1 per μm at 6.19 eV, but from 6.28 to 6.68 eV none does, and only at 6.72 eV do they all. The first polarisation lies at 10° from a and the last nearly perpendicular to the ab plane, 72° apart. In between, the strongest absorption falls back to 0.00 per μm, at 6.44 eV.", "Up to 12 eV, the mean ε₂, smoothed by 0.1 eV, has peaks of 0.39 at 7.0 eV and 0.67 at 11.8 eV.", "The shift exceeds the gap that it corrects, so the strength of the absorption near the edge is uncertain. Where that absorption is strong, the index is uncertain too, even at long wavelengths. In a magnet one shift for all transitions is crude, and those within an ion's own shell, which colour many such crystals, are missing. r²SCAN misplaces the f levels of Eu, so the transitions from or to them are unreliable.", "A weaker band lies below the main absorption, and the onset at 1 per μm may be either's.", "The remaining notes are on the crystal's structure and ground state.", "Its Eu has a moment of about 6 μB, which marks it as trivalent, or nearly so. The real trivalent ion has no moment in its ground state, since its orbital moment, which is left out here, cancels its spin. r²SCAN also puts its one empty majority-spin 4f level at or just above the Fermi level, which closes any real gap or makes it far too narrow.", "The magnetic order is undecided, since the lowest states are too close to rank with confidence.", "The gap depends on the order: in r²SCAN and on the same k-points, another state, with a net moment of 6.0 μB per formula unit, has a gap that is 0.07 eV narrower."]}, "run_times": {"this_property": ["HSE06 single point with band energies (18 atoms, 30 k-points, bands at 9 k-points, spin-polarised): 30 s on 16 vCPUs (AMD EPYC).", "r²SCAN single point with independent-particle optics (18 atoms, 160 k-points, 148 bands, k·p interpolation between the k-points, spin-polarised): 54 s on 16 vCPUs (AMD EPYC).", "r²SCAN single point with independent-particle optics (18 atoms, 160 k-points, 1 k-point for the optics, 48 empty bands, spin-polarised): 45 s on 16 vCPUs (AMD EPYC).", "Together these used 34 vCPU-minutes."]}}